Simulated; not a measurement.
{"formula": "Sr2InS4", "space_group": "P-1", "property": "electric field gradients and quadrupole couplings", "method": {"name": "r²SCAN+rVV10", "program": "dft", "known_error": "In our tests on 74 crystals, 83 quadrupole couplings of various elements lay typically 10% from the measured ones, and within 25% four times in five, though small ones can be far off."}, "notes": ["The gradients are for atoms at rest. Vzz is the tensor's principal value of largest size. A coupling is the size of eQVzz/h, for the isotope's tabulated quadrupole moment Q (Stone, IAEA, INDC(NDS)-0833, 2021). A site's number counts its element's sites in the structure's order.", "Spin–orbit coupling is left out, which can move the gradients at and beside In. In our tests it moved some heavy elements' by next to nothing, and Bi's in Bi₂Se₃ by over half.", "The remaining notes are on the crystal's structure and ground state.", "The gap in r²SCAN+rVV10 is typically 20 to 30% too narrow, by our tests."], "caution": "Some of these results are doubtful; see the notes after them.", "values": {"sites": {"Sr1": {"Vzz_1e21_V_per_m2": 4.27, "asymmetry": 0.4, "isotope": "87Sr", "quadrupole_coupling_size_MHz": 31.5, "highest_NQR_line_MHz": 5.18}, "Sr2": {"Vzz_1e21_V_per_m2": -3.61, "asymmetry": 0.32, "isotope": "87Sr", "quadrupole_coupling_size_MHz": 26.6, "highest_NQR_line_MHz": 4.4}, "Sr3": {"Vzz_1e21_V_per_m2": 6.63, "asymmetry": 0.2, "isotope": "87Sr", "quadrupole_coupling_size_MHz": 48.9, "highest_NQR_line_MHz": 8.13}, "Sr4": {"Vzz_1e21_V_per_m2": 3.87, "asymmetry": 0.43, "isotope": "87Sr", "quadrupole_coupling_size_MHz": 28.5, "highest_NQR_line_MHz": 4.68}, "In1": {"Vzz_1e21_V_per_m2": -9.14, "asymmetry": 1.0, "isotope": "115In", "quadrupole_coupling_size_MHz": 171, "highest_NQR_line_MHz": 26.0}, "In2": {"Vzz_1e21_V_per_m2": -15.3, "asymmetry": 0.52, "Vzz_axis": "towards a neighbouring S", "isotope": "115In", "quadrupole_coupling_size_MHz": 286, "highest_NQR_line_MHz": 46.5}, "S1": {"Vzz_1e21_V_per_m2": 27.6, "asymmetry": 0.03, "isotope": "33S", "quadrupole_coupling_size_MHz": 46.4, "highest_NQR_line_MHz": 23.2}, "S2": {"Vzz_1e21_V_per_m2": 11.4, "asymmetry": 0.15, "isotope": "33S", "quadrupole_coupling_size_MHz": 19.1, "highest_NQR_line_MHz": 9.6}, "S3": {"Vzz_1e21_V_per_m2": 9.72, "asymmetry": 0.21, "isotope": "33S", "quadrupole_coupling_size_MHz": 16.3, "highest_NQR_line_MHz": 8.21}, "S4": {"Vzz_1e21_V_per_m2": 9.87, "asymmetry": 0.16, "isotope": "33S", "quadrupole_coupling_size_MHz": 16.6, "highest_NQR_line_MHz": 8.32}, "S5": {"Vzz_1e21_V_per_m2": -8.85, "asymmetry": 0.64, "isotope": "33S", "quadrupole_coupling_size_MHz": 14.8, "highest_NQR_line_MHz": 7.92}, "S6": {"Vzz_1e21_V_per_m2": 7.36, "asymmetry": 0.16, "isotope": "33S", "quadrupole_coupling_size_MHz": 12.4, "highest_NQR_line_MHz": 6.2}, "S7": {"Vzz_1e21_V_per_m2": 6.01, "asymmetry": 0.9, "isotope": "33S", "quadrupole_coupling_size_MHz": 10.1, "highest_NQR_line_MHz": 5.68}, "S8": {"Vzz_1e21_V_per_m2": 27.4, "asymmetry": 0.03, "isotope": "33S", "quadrupole_coupling_size_MHz": 45.9, "highest_NQR_line_MHz": 23.0}}}, "structure": {"cell": {"a": 5.931, "b": 9.627, "c": 12.703, "alpha": 104.1, "beta": 90.37, "gamma": 90.69}, "sites": [["Sr", "2i", 0.2405, 0.0827, 0.3755], ["Sr", "2i", 0.2527, 0.6223, 0.4789], ["Sr", "2i", 0.2561, 0.4252, 0.108], ["Sr", "2i", 0.2593, 0.884, 0.8438], ["In", "2i", 0.1689, 0.8043, 0.1067], ["In", "2i", 0.3148, 0.2115, 0.6975], ["S", "2i", 0.072, 0.3571, 0.3105], ["S", "2i", 0.2423, 0.3339, 0.5587], ["S", "2i", 0.2441, 0.0532, 0.1157], ["S", "2i", 0.2458, 0.6199, 0.9445], ["S", "2i", 0.2532, 0.2109, 0.8871], ["S", "2i", 0.2595, 0.9508, 0.6078], ["S", "2i", 0.2593, 0.7444, 0.2806], ["S", "2i", 0.4279, 0.3566, 0.3103]], "relaxed_in": "r²SCAN+rVV10", "starting_structure": "a guess, made by putting other elements into another crystal's structure, and relaxing or resizing it with learned potentials"}, "ground_state": {"method": "r²SCAN+rVV10", "program": "dft", "energy_above_hull_meV_per_atom": 34, "magnetic_order": "none"}, "notes_on_the_results": {"notes": ["By Löwdin's projections, In1's p orbital along the axis of Vzz holds 0.58 electrons, and the two across it 0.53 each on average; In2's p orbital along the axis of Vzz holds 0.57 electrons, and the two across it 0.49 each on average. These counts move charge from anions to cations, so they compare only between sites with like neighbours, and to about 0.03 electron. In our tests an imbalance of under 0.2 electron followed the gradient poorly.", "Where the asymmetry is near 1, Vzz's sign and axis say little."]}, "run_times": {"this_property": ["r²SCAN+rVV10 single point with electric field gradients (28 atoms, 64 k-points): 24 s on 16 vCPUs (Intel Xeon).", "r²SCAN+rVV10 single point (28 atoms, 64 k-points): 44 s on 16 vCPUs (AMD EPYC).", "Together these used 18 vCPU-minutes."]}}